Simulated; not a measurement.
{"pair": "Ar–La", "atomic_numbers": [18, 57], "series": ["Short-range repulsion between Ar and another atom", "Short-range repulsion between La and another atom"], "about": "The energy of two neutral atoms as they're pushed together, over that of the separate atoms in the same method. It sets how an ion scatters and slows in plasma etching, sputtering and implantation. Each value is that of the lowest electronic state found with the nuclei at rest. A real collision can be too fast to stay in that state, and can eject electrons, and in a solid the neighbours change the last few eV.", "method": "All-electron calculations in PySCF, spin-unrestricted, with scalar relativity (spin-free X2C), Gaussian nuclei, density fitting and no spin–orbit coupling. The basis is Dyall's uncontracted all-electron triple-zeta one, to which we added even-tempered diffuse functions, and d and f functions in its gaps. It has no counterpoise correction. Of the functionals, r²SCAN is the main one, and only ωB97M-V has a term for dispersion.", "search": "At each distance r²SCAN searched the spins and the numbers of filled σ, π, δ and φ orbitals, in the like double-zeta basis, with real orbitals and the symmetry C2v. It moved one electron at a time, tried the neighbouring distances' configurations and orbitals, and tried opposite spins on the two atoms. The other methods ranked up to twelve of its configurations within 2 eV of its lowest, in that basis. Its own lowest few and each of theirs were then run in the triple-zeta basis, where each method gives its lowest. They all start from r²SCAN's orbitals, so they can miss a state that it puts higher or lacks, as where Hartree–Fock would part the two spins further, or slide into another of the same symmetry. No solution's stability was tested, so one may be a saddle point, and too high. For each free atom, up to eight within 2 eV were run in every method. A d-block atom was also run from every high-spin filling of its s and d orbitals, and of their hybrids. Under about 100 eV, Hartree–Fock then made a like search of its own for the pair, and gives the lower of its two results. MP2 and CCSD(T) weren't run on that search's states.", "correlated_methods": "CCSD(T) is unrestricted MP2 in the triple-zeta basis, plus the difference between CCSD(T) and MP2 in the double-zeta one, without its highest empty orbitals. For the pair it's the lowest over the configurations that are lowest in r²SCAN, ωB97M-V or MP2. A run with an amplitude over 0.6 has broken down, and isn't counted, for the pair or for an atom. CCSD(T) also needs the same Hartree–Fock determinant in both bases. So under 100 eV it isn't given where a jump in the difference between their MP2 correlation energies suggests otherwise, as at about 0.2% of points. MP2 and CCSD(T) correlate the outer 29 of the 75 electrons, and are given only at distances where a gap still lies between those and the rest. In MP2 tests of four heavy pairs that freeze shallow shells, that raised the repulsion by up to 4% at 20 to 110 eV, and by up to 16% at a few eV.", "formulas": "ZBL, Kr–C and Molière aren't calculations of this pair. They're the general screened Coulomb formulas that simulators of sputtering and implantation use, with the last two on Firsov's screening length, as in SDTrimSP's manual (Mutzke et al., report IPP 2019-02).", "numerical_checks": "A sample of 89 pairs was searched again, about twice as widely. Atoms with open d shells are the hardest to search, and there is one such atom in 39 of those pairs, and two in 14. Of the sample's 1845 distances, the second search was over 0.05 eV lower at 5 (at worst by 0.08 eV, for Mg–La at 2.2 Å, or 4% of its energy of 2.11 eV), and the first at 4 (at worst by 0.12 eV, for Br–Zr at 2 Å, or 7.1% of its energy of -1.67 eV). At 24 test geometries of 12 pairs, a much finer grid, exact integrals on the same density, and dropping fewer nearly dependent functions each moved r²SCAN's repulsion by at most 0.004 eV, and at most 0.7%.", "lab_check": "This sort of pair hasn't been checked against measurements, which we have only for pairs of noble gases. Pairs of noble gases missed our check against 26 curves of 14 pairs, which were fitted to the scattering of fast beams between 1954 and 1974, and mostly come from one review (Leonas, Sov. Phys. Usp. 15, 266 (1973)). At the middles of those curves, from 0.4 to 78 eV, r²SCAN's closest approach is off by a mean 5.4% (the mark was 5%, the signed mean is +3.7% and the worst 13%), CCSD(T)'s by 5.4% and the ZBL formula's by 9.7%. In its changes between pairs, of a mean 0.61 Å, r²SCAN is off by 21% (the mark was a third), with the right sign in 219 of the 222 over 0.1 Å.", "doubts": ["CCSD(T) puts the free La atom's configuration that is lowest in r²SCAN 0.5 eV over another. So the two methods' curves end in unlike atoms, and r²SCAN's last few eV are less sure, as are the formulas' errors against them.", "Some of these results are doubtful; see the notes after them."], "free_atoms_in_r²SCAN": {"Ar": {"spin": 0, "highest_filled_level_eV": -10.71}, "La": {"spin": 3, "highest_filled_level_eV": -2.94, "spin_in_other_methods": {"LDA": 1, "PBE0": 1, "ωB97M-V": 1, "MP2": 1, "CCSD(T)": 1}}}, "energies_eV": [{"distance_Å": 0.25, "r²SCAN": 10372.8, "LDA": 10348.5, "PBE0": 10369.0, "ωB97M-V": 10374.5, "Hartree–Fock": 10392.6, "ZBL": 10526.3, "Kr–C": 10146.2, "Molière": 10202.7}, {"distance_Å": 0.3, "r²SCAN": 6735.6, "LDA": 6716.4, "PBE0": 6733.0, "ωB97M-V": 6737.5, "Hartree–Fock": 6751.7, "ZBL": 6809.1, "Kr–C": 6589.2, "Molière": 6876.7}, {"distance_Å": 0.35, "r²SCAN": 4536.5, "LDA": 4520.2, "PBE0": 4535.1, "ωB97M-V": 4538.8, "Hartree–Fock": 4553.1, "ZBL": 4598.6, "Kr–C": 4457.5, "Molière": 4849.4}, {"distance_Å": 0.4, "r²SCAN": 3189.1, "LDA": 3174.6, "PBE0": 3188.1, "ωB97M-V": 3191.2, "Hartree–Fock": 3206.0, "MP2": 3199.5, "CCSD(T)": 3200.3, "ZBL": 3212.1, "Kr–C": 3111.2, "Molière": 3529.8}, {"distance_Å": 0.45, "r²SCAN": 2323.6, "LDA": 2310.4, "PBE0": 2323.1, "ωB97M-V": 2325.7, "Hartree–Fock": 2340.2, "MP2": 2333.8, "CCSD(T)": 2334.8, "ZBL": 2305.3, "Kr–C": 2226.7, "Molière": 2628.3}, {"distance_Å": 0.5, "r²SCAN": 1733.5, "LDA": 1721.6, "PBE0": 1733.0, "ωB97M-V": 1735.3, "Hartree–Fock": 1749.0, "MP2": 1742.7, "CCSD(T)": 1743.6, "ZBL": 1691.4, "Kr–C": 1627.3, "Molière": 1990.2}, {"distance_Å": 0.6, "r²SCAN": 987.3, "LDA": 977.8, "PBE0": 987.3, "ωB97M-V": 989.1, "Hartree–Fock": 1001.6, "MP2": 995.0, "CCSD(T)": 996.1, "ZBL": 959.1, "Kr–C": 914.0, "Molière": 1182.2}, {"distance_Å": 0.7, "r²SCAN": 596.6, "LDA": 589.4, "PBE0": 597.0, "ωB97M-V": 598.4, "Hartree–Fock": 609.7, "MP2": 603.1, "CCSD(T)": 604.3, "ZBL": 573.0, "Kr–C": 540.9, "Molière": 725.4}, {"distance_Å": 0.8, "r²SCAN": 384.9, "LDA": 379.0, "PBE0": 385.6, "ωB97M-V": 386.8, "Hartree–Fock": 397.8, "MP2": 390.4, "CCSD(T)": 391.7, "ZBL": 355.9, "Kr–C": 332.8, "Molière": 455.1}, {"distance_Å": 0.9, "r²SCAN": 259.4, "LDA": 254.2, "PBE0": 260.1, "ωB97M-V": 261.1, "Hartree–Fock": 271.5, "MP2": 263.7, "CCSD(T)": 265.2, "ZBL": 227.8, "Kr–C": 210.8, "Molière": 290.2}, {"distance_Å": 1.0, "r²SCAN": 178.4, "LDA": 174.1, "PBE0": 179.1, "ωB97M-V": 180.2, "Hartree–Fock": 189.3, "MP2": 182.4, "CCSD(T)": 183.7, "ZBL": 149.5, "Kr–C": 136.6, "Molière": 187.4}, {"distance_Å": 1.1, "r²SCAN": 122.4, "LDA": 118.9, "PBE0": 123.1, "ωB97M-V": 124.1, "Hartree–Fock": 131.3, "MP2": 126.0, "CCSD(T)": 127.0, "ZBL": 100.2, "Kr–C": 89.94, "Molière": 122.3}, {"distance_Å": 1.2, "r²SCAN": 84.35, "LDA": 80.98, "PBE0": 84.76, "ωB97M-V": 85.43, "Hartree–Fock": 92.04, "MP2": 86.89, "CCSD(T)": 87.76, "ZBL": 68.4, "Kr–C": 60.02, "Molière": 80.44}, {"distance_Å": 1.3, "r²SCAN": 58.88, "LDA": 56.01, "PBE0": 59.12, "ωB97M-V": 59.75, "Hartree–Fock": 65.49, "MP2": 60.95, "CCSD(T)": 61.7, "ZBL": 47.5, "Kr–C": 40.46, "Molière": 53.29}, {"distance_Å": 1.4, "r²SCAN": 41.49, "LDA": 39.06, "PBE0": 41.65, "ωB97M-V": 42.41, "Hartree–Fock": 47.09, "MP2": 43.16, "CCSD(T)": 43.82, "ZBL": 33.5, "Kr–C": 27.5, "Molière": 35.51}, {"distance_Å": 1.5, "r²SCAN": 29.52, "LDA": 27.18, "PBE0": 29.57, "ωB97M-V": 30.06, "Hartree–Fock": 34.21, "MP2": 30.5, "CCSD(T)": 31.09, "ZBL": 23.96, "Kr–C": 18.82, "Molière": 23.79}, {"distance_Å": 1.6, "r²SCAN": 21.0, "LDA": 18.92, "PBE0": 20.99, "ωB97M-V": 21.41, "Hartree–Fock": 24.96, "MP2": 22.05, "CCSD(T)": 22.3, "ZBL": 17.37, "Kr–C": 12.94, "Molière": 16.0}, {"distance_Å": 1.8, "r²SCAN": 10.77, "LDA": 9.126, "PBE0": 10.68, "ωB97M-V": 10.95, "Hartree–Fock": 13.42, "MP2": 11.21, "CCSD(T)": 11.46, "ZBL": 9.446, "Kr–C": 6.207, "Molière": 7.326}, {"distance_Å": 2.0, "r²SCAN": 5.513, "LDA": 4.24, "PBE0": 5.393, "ωB97M-V": 5.525, "Hartree–Fock": 7.194, "MP2": 5.742, "CCSD(T)": 5.816, "ZBL": 5.343, "Kr–C": 3.017, "Molière": 3.396}, {"distance_Å": 2.2, "r²SCAN": 2.763, "LDA": 1.861, "PBE0": 2.687, "ωB97M-V": 2.737, "Hartree–Fock": 3.863, "MP2": 2.984, "CCSD(T)": 2.907, "ZBL": 3.119, "Kr–C": 1.483, "Molière": 1.59}, {"distance_Å": 2.4, "r²SCAN": 1.297, "LDA": 0.701, "PBE0": 1.255, "ωB97M-V": 1.294, "Hartree–Fock": 2.102, "MP2": 1.495, "CCSD(T)": 1.469, "ZBL": 1.866, "Kr–C": 0.735, "Molière": 0.751}, {"distance_Å": 2.6, "r²SCAN": 0.593, "LDA": 0.185, "PBE0": 0.58, "ωB97M-V": 0.589, "Hartree–Fock": 1.133, "MP2": 0.781, "CCSD(T)": 0.721, "ZBL": 1.138, "Kr–C": 0.367, "Molière": 0.357}, {"distance_Å": 2.8, "r²SCAN": 0.274, "LDA": -0.003, "PBE0": 0.28, "ωB97M-V": 0.276, "Hartree–Fock": 0.641, "MP2": 0.457, "CCSD(T)": 0.377, "ZBL": 0.704, "Kr–C": 0.184, "Molière": 0.171}, {"distance_Å": 3.0, "r²SCAN": 0.127, "LDA": -0.054, "PBE0": 0.151, "ωB97M-V": 0.144, "Hartree–Fock": 0.391, "MP2": 0.312, "CCSD(T)": 0.223, "ZBL": 0.441, "Kr–C": 0.093, "Molière": 0.082}, {"distance_Å": 3.25, "r²SCAN": 0.051, "LDA": -0.059, "PBE0": 0.084, "ωB97M-V": 0.079, "Hartree–Fock": 0.237, "MP2": 0.23, "CCSD(T)": 0.138, "ZBL": 0.249, "Kr–C": 0.04, "Molière": 0.033}, {"distance_Å": 3.5, "r²SCAN": 0.021, "LDA": -0.054, "PBE0": 0.051, "ωB97M-V": 0.046, "Hartree–Fock": 0.157, "MP2": 0.184, "CCSD(T)": 0.094, "ZBL": 0.142, "Kr–C": 0.017, "Molière": 0.013}], "closest_approach": {"about": "The turning point of a head-on collision with that energy in the centre-of-mass frame, by interpolating each method's energies.", "values": [{"energy_eV": 1, "distance_Å": {"r²SCAN": 2.467, "LDA": 2.332, "PBE0": 2.459, "ωB97M-V": 2.466, "Hartree–Fock": 2.642, "MP2": 2.52, "CCSD(T)": 2.507, "ZBL": 2.653, "Kr–C": 2.312, "Molière": 2.323}, "formulas'_errors_in_%_of_r²SCAN's_distance": {"ZBL": 7.6, "Kr–C": -6.3, "Molière": -5.8}, "of_the_methods_but_Hartree–Fock": {"spread_in_%_of_r²SCAN's_distance": 7.6, "against_ZBL": "all stop the atoms closer together"}}, {"energy_eV": 3, "distance_Å": {"r²SCAN": 2.177, "LDA": 2.087, "PBE0": 2.169, "ωB97M-V": 2.174, "Hartree–Fock": 2.283, "MP2": 2.198, "CCSD(T)": 2.191, "ZBL": 2.215, "Kr–C": 2.002, "Molière": 2.033}, "formulas'_errors_in_%_of_r²SCAN's_distance": {"ZBL": 1.7, "Kr–C": -8.1, "Molière": -6.6}, "of_the_methods_but_Hartree–Fock": {"spread_in_%_of_r²SCAN's_distance": 5.1, "against_ZBL": "all stop the atoms closer together"}}, {"energy_eV": 10, "distance_Å": {"r²SCAN": 1.822, "LDA": 1.775, "PBE0": 1.819, "ωB97M-V": 1.827, "Hartree–Fock": 1.894, "MP2": 1.834, "CCSD(T)": 1.841, "ZBL": 1.781, "Kr–C": 1.67, "Molière": 1.72}, "formulas'_errors_in_%_of_r²SCAN's_distance": {"ZBL": -2.3, "Kr–C": -8.4, "Molière": -5.6}, "of_the_methods_but_Hartree–Fock": {"spread_in_%_of_r²SCAN's_distance": 3.6, "against_ZBL": "they disagree on the sign"}}, {"energy_eV": 30, "distance_Å": {"r²SCAN": 1.495, "LDA": 1.473, "PBE0": 1.496, "ωB97M-V": 1.501, "Hartree–Fock": 1.542, "MP2": 1.505, "CCSD(T)": 1.511, "ZBL": 1.432, "Kr–C": 1.377, "Molière": 1.442}, "formulas'_errors_in_%_of_r²SCAN's_distance": {"ZBL": -4.2, "Kr–C": -7.9, "Molière": -3.6}, "of_the_methods_but_Hartree–Fock": {"spread_in_%_of_r²SCAN's_distance": 2.5, "against_ZBL": "all stop the atoms farther apart"}}, {"energy_eV": 100, "distance_Å": {"r²SCAN": 1.154, "LDA": 1.145, "PBE0": 1.155, "ωB97M-V": 1.158, "Hartree–Fock": 1.176, "MP2": 1.162, "CCSD(T)": 1.164, "ZBL": 1.1, "Kr–C": 1.074, "Molière": 1.148}, "formulas'_errors_in_%_of_r²SCAN's_distance": {"ZBL": -4.6, "Kr–C": -6.9, "Molière": -0.5}, "of_the_methods_but_Hartree–Fock": {"spread_in_%_of_r²SCAN's_distance": 1.7, "against_ZBL": "all stop the atoms farther apart"}}, {"energy_eV": 300, "distance_Å": {"r²SCAN": 0.862, "LDA": 0.858, "PBE0": 0.863, "ωB97M-V": 0.864, "Hartree–Fock": 0.873, "MP2": 0.866, "CCSD(T)": 0.868, "ZBL": 0.838, "Kr–C": 0.822, "Molière": 0.893}, "formulas'_errors_in_%_of_r²SCAN's_distance": {"ZBL": -2.9, "Kr–C": -4.6, "Molière": 3.5}, "of_the_methods_but_Hartree–Fock": {"spread_in_%_of_r²SCAN's_distance": 1.2, "against_ZBL": "all stop the atoms farther apart"}}, {"energy_eV": 1000, "distance_Å": {"r²SCAN": 0.598, "LDA": 0.596, "PBE0": 0.598, "ωB97M-V": 0.598, "Hartree–Fock": 0.6, "MP2": 0.599, "CCSD(T)": 0.599, "ZBL": 0.592, "Kr–C": 0.584, "Molière": 0.634}, "formulas'_errors_in_%_of_r²SCAN's_distance": {"ZBL": -0.9, "Kr–C": -2.3, "Molière": 6.0}, "of_the_methods_but_Hartree–Fock": {"spread_in_%_of_r²SCAN's_distance": 0.6, "against_ZBL": "all stop the atoms farther apart"}}, {"energy_eV": 3000, "distance_Å": {"r²SCAN": 0.4093, "LDA": 0.4086, "PBE0": 0.4092, "ωB97M-V": 0.4094, "Hartree–Fock": 0.4101, "MP2": 0.4099, "CCSD(T)": 0.4099, "ZBL": 0.41, "Kr–C": 0.4053, "Molière": 0.4272}, "formulas'_errors_in_%_of_r²SCAN's_distance": {"ZBL": 0.2, "Kr–C": -1.0, "Molière": 4.4}, "of_the_methods_but_Hartree–Fock": {"spread_in_%_of_r²SCAN's_distance": 0.3, "against_ZBL": "all stop the atoms closer together"}}]}, "momentum_transfer_cross_section": {"about": "The classical scattering integral of 1 − cos θ over the impact area, at that energy in the centre-of-mass frame, by our own quadrature. A calculated curve counts only where it's positive, so the pair's attraction is left out. The nuclear stopping is the energy that the moving atom loses to one at rest, integrated over the impact area, and so is that area times half its loss in a head-on collision. It's for the elements' mean masses, and leaves out electronic stopping.", "values": [{"energy_eV": 100, "area_Å²": {"r²SCAN": 4.93, "LDA": 4.84, "PBE0": 4.94, "ωB97M-V": 4.96, "Hartree–Fock": 5.16, "MP2": 5.0, "CCSD(T)": 5.03, "ZBL": 4.47, "Kr–C": 4.23, "Molière": 4.76}, "formulas'_errors_in_%_of_r²SCAN's_area": {"ZBL": -9.4, "Kr–C": -14.1, "Molière": -3.4}, "nuclear_stopping": {"Ar on La": {"energy_in_the_laboratory_eV": 129, "eV_Å²": {"r²SCAN": 220.0, "ZBL": 199.0}}, "La on Ar": {"energy_in_the_laboratory_eV": 448, "eV_Å²": {"r²SCAN": 765.0, "ZBL": 694.0}}}}, {"energy_eV": 300, "area_Å²": {"r²SCAN": 2.9, "LDA": 2.86, "PBE0": 2.9, "ωB97M-V": 2.91, "Hartree–Fock": 2.98, "MP2": 2.93, "CCSD(T)": 2.94, "ZBL": 2.66, "Kr–C": 2.56, "Molière": 2.98}, "formulas'_errors_in_%_of_r²SCAN's_area": {"ZBL": -8.1, "Kr–C": -11.6, "Molière": 3.1}, "nuclear_stopping": {"Ar on La": {"energy_in_the_laboratory_eV": 386, "eV_Å²": {"r²SCAN": 388.0, "ZBL": 356.0}}, "La on Ar": {"energy_in_the_laboratory_eV": 1343, "eV_Å²": {"r²SCAN": 1350.0, "ZBL": 1240.0}}}}, {"energy_eV": 1000, "area_Å²": {"r²SCAN": 1.43, "LDA": 1.42, "PBE0": 1.43, "ωB97M-V": 1.43, "Hartree–Fock": 1.45, "MP2": 1.44, "CCSD(T)": 1.44, "ZBL": 1.39, "Kr–C": 1.34, "Molière": 1.59}, "formulas'_errors_in_%_of_r²SCAN's_area": {"ZBL": -2.9, "Kr–C": -5.8, "Molière": 11.8}, "nuclear_stopping": {"Ar on La": {"energy_in_the_laboratory_eV": 1288, "eV_Å²": {"r²SCAN": 637.0, "ZBL": 619.0}}, "La on Ar": {"energy_in_the_laboratory_eV": 4477, "eV_Å²": {"r²SCAN": 2220.0, "ZBL": 2150.0}}}}, {"energy_eV": 3000, "area_Å²": {"r²SCAN": 0.702, "LDA": 0.699, "PBE0": 0.702, "ωB97M-V": 0.703, "Hartree–Fock": 0.706, "MP2": 0.705, "CCSD(T)": 0.705, "ZBL": 0.695, "Kr–C": 0.678, "Molière": 0.78}, "formulas'_errors_in_%_of_r²SCAN's_area": {"ZBL": -1.0, "Kr–C": -3.4, "Molière": 11.1}, "nuclear_stopping": {"Ar on La": {"energy_in_the_laboratory_eV": 3863, "eV_Å²": {"r²SCAN": 941.0, "ZBL": 931.0}}, "La on Ar": {"energy_in_the_laboratory_eV": 13431, "eV_Å²": {"r²SCAN": 3270.0, "ZBL": 3240.0}}}}]}, "electronic_states": {"about": "In r²SCAN. The screening is the energy as a share of the bare nuclei's repulsion. The spin is the excess of electrons with one spin over those with the other, or 2S. Where S² is well over S(S + 1), the determinant mixes several spin states, and its spin needn't be the true ground state's. Other methods' spins are given where their lowest configuration's differs. A dipole is positive if the second atom's end is. The next configuration's energy is over the lowest's, and is given only where one that was run lies within 1 eV. It has to differ in its numbers of σ, π, δ or φ electrons, or of doubly filled orbitals.", "values": [{"distance_Å": 0.25, "screening": 0.176, "electrons": "27 σ, 32 π, 12 δ, 4 φ", "spin": 1, "S²": 0.76, "highest_filled_level_eV": -4.95, "dipole_D": -0.72, "next_configuration_eV": 0.66, "starts_tried": 9}, {"distance_Å": 0.3, "screening": 0.137, "electrons": "29 σ, 32 π, 12 δ, 2 φ", "spin": 1, "S²": 1.76, "highest_filled_level_eV": -4.46, "dipole_D": 0.71, "spin_in_other_methods": {"LDA": 3, "PBE0": 3, "ωB97M-V": 3, "Hartree–Fock": 3}, "next_configuration_eV": 0.75, "starts_tried": 22}, {"distance_Å": 0.35, "screening": 0.107, "electrons": "29 σ, 32 π, 12 δ, 2 φ", "spin": 1, "S²": 1.75, "highest_filled_level_eV": -4.05, "dipole_D": -0.41, "spin_in_other_methods": {"LDA": 3, "PBE0": 3, "ωB97M-V": 3, "Hartree–Fock": 3}, "next_configuration_eV": 0.94, "starts_tried": 22}, {"distance_Å": 0.4, "screening": 0.0863, "electrons": "30 σ, 32 π, 12 δ, 1 φ", "spin": 1, "S²": 0.77, "highest_filled_level_eV": -3.96, "dipole_D": -3.28, "next_configuration_eV": 0.81, "starts_tried": 15}, {"distance_Å": 0.45, "screening": 0.0708, "electrons": "30 σ, 32 π, 12 δ, 1 φ", "spin": 1, "S²": 0.75, "highest_filled_level_eV": -1.44, "dipole_D": -5.15, "starts_tried": 11}, {"distance_Å": 0.5, "screening": 0.0587, "electrons": "31 σ, 32 π, 12 δ", "spin": 1, "S²": 0.76, "highest_filled_level_eV": -3.01, "dipole_D": -1.07, "next_configuration_eV": 0.36, "starts_tried": 10}, {"distance_Å": 0.6, "screening": 0.0401, "electrons": "31 σ, 32 π, 12 δ", "spin": 1, "S²": 0.75, "highest_filled_level_eV": -2.54, "dipole_D": -0.94, "next_configuration_eV": 0.99, "starts_tried": 8}, {"distance_Å": 0.7, "screening": 0.0283, "electrons": "30 σ, 33 π, 12 δ", "spin": 1, "S²": 0.76, "highest_filled_level_eV": -2.64, "dipole_D": -0.37, "starts_tried": 14}, {"distance_Å": 0.8, "screening": 0.0208, "electrons": "30 σ, 33 π, 12 δ", "spin": 1, "S²": 0.79, "highest_filled_level_eV": -3.71, "dipole_D": 1.02, "starts_tried": 14}, {"distance_Å": 0.9, "screening": 0.0158, "electrons": "30 σ, 33 π, 12 δ", "spin": 1, "S²": 0.76, "highest_filled_level_eV": -3.02, "dipole_D": 1.65, "spin_in_other_methods": {"Hartree–Fock": 3}, "next_configuration_eV": 0.09, "starts_tried": 18}, {"distance_Å": 1.0, "screening": 0.0121, "electrons": "30 σ, 34 π, 11 δ", "spin": 3, "S²": 3.76, "highest_filled_level_eV": -2.92, "dipole_D": 3.01, "spin_in_other_methods": {"Hartree–Fock": 5}, "next_configuration_eV": 0.56, "starts_tried": 20}, {"distance_Å": 1.1, "screening": 0.00911, "electrons": "31 σ, 34 π, 10 δ", "spin": 5, "S²": 8.76, "highest_filled_level_eV": -3.39, "dipole_D": 3.77, "next_configuration_eV": 0.78, "starts_tried": 20}, {"distance_Å": 1.2, "screening": 0.00685, "electrons": "31 σ, 34 π, 10 δ", "spin": 5, "S²": 8.76, "highest_filled_level_eV": -2.94, "dipole_D": 3.95, "spin_in_other_methods": {"LDA": 3, "PBE0": 3, "ωB97M-V": 3, "MP2": 3, "CCSD(T)": 3}, "next_configuration_eV": 0.06, "starts_tried": 24}, {"distance_Å": 1.3, "screening": 0.00518, "electrons": "32 σ, 33 π, 10 δ", "spin": 3, "S²": 3.84, "highest_filled_level_eV": -2.59, "dipole_D": 1.41, "next_configuration_eV": 0.04, "starts_tried": 24}, {"distance_Å": 1.4, "screening": 0.00393, "electrons": "33 σ, 32 π, 10 δ", "spin": 3, "S²": 3.76, "highest_filled_level_eV": -2.49, "dipole_D": -0.84, "next_configuration_eV": 0.26, "starts_tried": 31}, {"distance_Å": 1.5, "screening": 0.003, "electrons": "34 σ, 32 π, 9 δ", "spin": 1, "S²": 0.76, "highest_filled_level_eV": -2.84, "dipole_D": -1.0, "next_configuration_eV": 0.06, "starts_tried": 20}, {"distance_Å": 1.6, "screening": 0.00227, "electrons": "34 σ, 32 π, 9 δ", "spin": 1, "S²": 0.76, "highest_filled_level_eV": -2.8, "dipole_D": -0.29, "next_configuration_eV": 0.27, "starts_tried": 19}, {"distance_Å": 1.8, "screening": 0.00131, "electrons": "34 σ, 32 π, 9 δ", "spin": 1, "S²": 0.77, "highest_filled_level_eV": -2.71, "dipole_D": -0.01, "next_configuration_eV": 0.33, "starts_tried": 20}, {"distance_Å": 2.0, "screening": 0.000746, "electrons": "34 σ, 32 π, 9 δ", "spin": 1, "S²": 0.78, "highest_filled_level_eV": -2.83, "dipole_D": -0.52, "next_configuration_eV": 0.14, "starts_tried": 20}, {"distance_Å": 2.2, "screening": 0.000411, "electrons": "34 σ, 33 π, 8 δ", "spin": 1, "S²": 1.46, "highest_filled_level_eV": -2.52, "dipole_D": -1.71, "next_configuration_eV": 0.07, "starts_tried": 25}, {"distance_Å": 2.4, "screening": 0.000211, "electrons": "34 σ, 33 π, 8 δ", "spin": 1, "S²": 1.51, "highest_filled_level_eV": -2.68, "dipole_D": -1.74, "spin_in_other_methods": {"Hartree–Fock": 3}, "next_configuration_eV": 0.06, "starts_tried": 29}, {"distance_Å": 2.6, "screening": 0.000104, "electrons": "34 σ, 33 π, 8 δ", "spin": 1, "S²": 1.55, "highest_filled_level_eV": -2.82, "dipole_D": -1.74, "spin_in_other_methods": {"Hartree–Fock": 3}, "next_configuration_eV": 0.03, "starts_tried": 34}, {"distance_Å": 2.8, "screening": 5.19e-05, "electrons": "34 σ, 33 π, 8 δ", "spin": 1, "S²": 1.57, "highest_filled_level_eV": -2.95, "dipole_D": -1.7, "spin_in_other_methods": {"Hartree–Fock": 3}, "next_configuration_eV": 0.01, "starts_tried": 30}, {"distance_Å": 3.0, "screening": 2.57e-05, "electrons": "33 σ, 33 π, 9 δ", "spin": 3, "S²": 3.75, "highest_filled_level_eV": -2.67, "dipole_D": -1.5, "spin_in_other_methods": {"LDA": 1, "PBE0": 1, "ωB97M-V": 1, "MP2": 1, "CCSD(T)": 1}, "next_configuration_eV": 0.01, "starts_tried": 30}, {"distance_Å": 3.25, "screening": 1.11e-05, "electrons": "33 σ, 33 π, 9 δ", "spin": 3, "S²": 3.75, "highest_filled_level_eV": -2.77, "dipole_D": -1.29, "spin_in_other_methods": {"LDA": 1, "PBE0": 1, "ωB97M-V": 1, "MP2": 1, "CCSD(T)": 1}, "next_configuration_eV": 0.02, "starts_tried": 21}, {"distance_Å": 3.5, "screening": 5.06e-06, "electrons": "33 σ, 33 π, 9 δ", "spin": 3, "S²": 3.75, "highest_filled_level_eV": -2.84, "dipole_D": -1.03, "spin_in_other_methods": {"LDA": 1, "PBE0": 1, "ωB97M-V": 1, "MP2": 1, "CCSD(T)": 1}, "next_configuration_eV": 0.02, "starts_tried": 20}]}, "convergence_with_the_basis": [{"distance_Å": 0.4, "r²SCAN_eV": {"double_zeta": 3233.3, "triple_zeta": 3189.1, "quadruple_zeta": 3178.7}, "triple_over_quadruple_in_%": 0.3}, {"distance_Å": 0.9, "r²SCAN_eV": {"double_zeta": 267.4, "triple_zeta": 259.4, "quadruple_zeta": 258.1}, "triple_over_quadruple_in_%": 0.5}, {"distance_Å": 1.5, "r²SCAN_eV": {"double_zeta": 30.22, "triple_zeta": 29.52, "quadruple_zeta": 29.31}, "triple_over_quadruple_in_%": 0.7}, {"distance_Å": 2.2, "r²SCAN_eV": {"double_zeta": 2.846, "triple_zeta": 2.763, "quadruple_zeta": 2.742}, "triple_over_quadruple_in_%": 0.8}], "against_VASP": {"about": "How close VASP's PAW files can come. These are other runs than those above: r²SCAN without spin and with Fermi smearing of 0.3 eV, for the pair and its atoms, so that both codes treat spin and occupations alike. The values are free energies. VASP had its PBE-made files, a cubic box of 11 Å and the stated cutoff. Its error is against PySCF with all electrons, and includes those of its frozen cores, its overlapping spheres, its cutoff and its box, and that of PySCF's basis. The box's reached 3.5% in tests with Cs, at 3 eV. VASP's error is given as a percentage only where the all-electron repulsion is over 3 eV. A null is a run that didn't converge or finish, as VASP's may not where its spheres overlap far.", "values": [{"distance_Å": 0.9, "all_electrons_eV": 259.3, "VASP_eV": {"Ar and La_s at 400 eV": 197.4, "Ar and La at 400 eV": 239.4, "Ar_GW and La_GW at 900 eV": 263.5}, "error_in_%": {"Ar and La_s at 400 eV": -23.9, "Ar and La at 400 eV": -7.7, "Ar_GW and La_GW at 900 eV": 1.6}}, {"distance_Å": 1.0, "all_electrons_eV": 178.6, "VASP_eV": {"Ar and La_s at 400 eV": 150.7, "Ar and La at 400 eV": 172.1, "Ar_GW and La_GW at 900 eV": 183.0}, "error_in_%": {"Ar and La_s at 400 eV": -15.6, "Ar and La at 400 eV": -3.7, "Ar_GW and La_GW at 900 eV": 2.4}}, {"distance_Å": 1.1, "all_electrons_eV": 123.4, "VASP_eV": {"Ar and La_s at 400 eV": 116.8, "Ar and La at 400 eV": 121.9, "Ar_GW and La_GW at 900 eV": 125.7}, "error_in_%": {"Ar and La_s at 400 eV": -5.3, "Ar and La at 400 eV": -1.2, "Ar_GW and La_GW at 900 eV": 1.9}}, {"distance_Å": 1.2, "all_electrons_eV": 84.45, "VASP_eV": {"Ar and La_s at 400 eV": 91.07, "Ar and La at 400 eV": 85.73, "Ar_GW and La_GW at 900 eV": 86.26}, "error_in_%": {"Ar and La_s at 400 eV": 7.8, "Ar and La at 400 eV": 1.5, "Ar_GW and La_GW at 900 eV": 2.2}}, {"distance_Å": 1.3, "all_electrons_eV": 58.77, "VASP_eV": {"Ar and La_s at 400 eV": 70.94, "Ar and La at 400 eV": 60.36, "Ar_GW and La_GW at 900 eV": 59.91}, "error_in_%": {"Ar and La_s at 400 eV": 20.7, "Ar and La at 400 eV": 2.7, "Ar_GW and La_GW at 900 eV": 1.9}}, {"distance_Å": 1.4, "all_electrons_eV": 41.49, "VASP_eV": {"Ar and La_s at 400 eV": 54.79, "Ar and La at 400 eV": 42.51, "Ar_GW and La_GW at 900 eV": 42.05}, "error_in_%": {"Ar and La_s at 400 eV": 32.0, "Ar and La at 400 eV": 2.5, "Ar_GW and La_GW at 900 eV": 1.3}}, {"distance_Å": 1.5, "all_electrons_eV": 29.37, "VASP_eV": {"Ar and La_s at 400 eV": 40.56, "Ar and La at 400 eV": 29.84, "Ar_GW and La_GW at 900 eV": 29.54}, "error_in_%": {"Ar and La_s at 400 eV": 38.1, "Ar and La at 400 eV": 1.6, "Ar_GW and La_GW at 900 eV": 0.6}}, {"distance_Å": 1.6, "all_electrons_eV": 20.89, "VASP_eV": {"Ar and La_s at 400 eV": 28.29, "Ar and La at 400 eV": 21.04, "Ar_GW and La_GW at 900 eV": 20.87}, "error_in_%": {"Ar and La_s at 400 eV": 35.4, "Ar and La at 400 eV": 0.7, "Ar_GW and La_GW at 900 eV": -0.1}}, {"distance_Å": 1.8, "all_electrons_eV": 10.65, "VASP_eV": {"Ar and La_s at 400 eV": 12.61, "Ar and La at 400 eV": 10.59, "Ar_GW and La_GW at 900 eV": 10.55}, "error_in_%": {"Ar and La_s at 400 eV": 18.4, "Ar and La at 400 eV": -0.5, "Ar_GW and La_GW at 900 eV": -0.9}}, {"distance_Å": 2.0, "all_electrons_eV": 5.344, "VASP_eV": {"Ar and La_s at 400 eV": 5.737, "Ar and La at 400 eV": 5.281, "Ar_GW and La_GW at 900 eV": 5.279}, "error_in_%": {"Ar and La_s at 400 eV": 7.4, "Ar and La at 400 eV": -1.2, "Ar_GW and La_GW at 900 eV": -1.2}}, {"distance_Å": 2.2, "all_electrons_eV": 2.583, "VASP_eV": {"Ar and La_s at 400 eV": 2.723, "Ar and La at 400 eV": 2.548, "Ar_GW and La_GW at 900 eV": 2.548}}]}, "notes_on_the_results": {"doubts": ["At 2.2 Å a coupled-cluster amplitude is over 0.25, so one determinant describes the pair poorly, and MP2 and CCSD(T) are less sure there."]}, "run_times": ["a free atom's levels in PySCF, in r²SCAN and then Hartree–Fock, to choose its frozen core, 2 runs (1 atoms): 3 to 38 s each on 16 vCPUs (AMD EPYC).", "all-electron runs of a free atom in PySCF: a search of its configurations in r²SCAN, and then LDA, PBE0, ωB97M-V, Hartree–Fock, MP2 and CCSD(T), 2 runs (1 atoms): 6 to 257 s each on 16 vCPUs (AMD EPYC, Intel Xeon).", "all-electron runs of the pair at each distance in PySCF: a search of its configurations in r²SCAN, and then LDA, PBE0, ωB97M-V, Hartree–Fock, MP2 and CCSD(T) (2 atoms): 4,868 s on 32 vCPUs (AMD EPYC).", "a search of the pair's configurations, in all-electron Hartree–Fock in PySCF (2 atoms): 4,830 s on 16 vCPUs (AMD EPYC).", "all-electron runs of a free atom in PySCF, from each high-spin filling of its s and d orbitals: r²SCAN, LDA, PBE0, ωB97M-V, Hartree–Fock, MP2 and CCSD(T) (1 atoms): 652 s on 16 vCPUs (Intel Xeon).", "all-electron r²SCAN single points without spin in PySCF, of the pair and its atoms (2 atoms): 150 s on 16 vCPUs (AMD EPYC)."]}